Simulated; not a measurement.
{"formula": "CaTc2O8", "space_group": "P-3m1", "property": "band gap", "method": {"name": "HSE06, without phonons or spin–orbit coupling, but for the values that name the coupling", "program": "dft"}, "notes": ["HSE06's band edges were sought on its k-mesh, at points where the ground state's bands lie at or near their edges, and where its own levels pointed to a narrower gap. So a place that symmetry doesn't fix is usually taken from those bands, and is only rough.", "Coordinates of k are in the reciprocal axes of the conventional cell."], "caution": "The crystal's structure or ground state is in some doubt; see the notes after the results.", "values": {"band_gap_eV": 4.55, "gap_type": "indirect", "valence_top_at": "near k = (0, 0.27, 0.39)", "conduction_bottom_at": "A", "least_direct_gap_eV": 4.61, "least_direct_gap_at": "A", "band_gap_with_spin_orbit_eV": 4.55}, "structure": {"cell": {"a": 6.28, "c": 4.939}, "sites": [["Ca", "1a", 0, 0, 0], ["Tc", "2d", "1/3", "2/3", 0.3505], ["O", "2d", "1/3", "2/3", 0.6928], ["O", "6i", 0.183, 0.817, 0.2438]], "relaxed_in": "r²SCAN+rVV10", "starting_structure": "a calculated one from the Open Quantum Materials Database"}, "ground_state": {"method": "r²SCAN+rVV10", "program": "dft", "energy_above_hull_meV_per_atom": 11, "band_gap_eV": 3.52, "magnetic_order": "none"}, "notes_on_the_results": {"notes": ["Spin–orbit coupling doesn't change the gap in r²SCAN on this structure, and so is taken not to change HSE06's.", "The remaining notes are on the crystal's structure and ground state.", "The crystal's relaxation began in space group P-3 with 11 atoms in the primitive cell, and ended within 0.03 Å of the higher symmetry of space group P-3m1.", "The crystal lies 11 meV per atom above another structure of this formula, one built by analogy with a form of SrTc₂O₈, in space group R-3."], "on_the_method": {"known_error": "In our tests on 35 oxides of early transition metals to which it gave over 4 eV, HSE06's gap was always wider than the measured one, mostly an edge of absorption, by 1.0 eV on average."}}, "run_times": {"this_property": ["HSE06 single point with band energies (11 atoms, 36 k-points, bands at 3 k-points): 16 s on 16 vCPUs (Intel Xeon).", "r²SCAN single point, 2 runs (11 atoms): 10 s (252 k-points) and 11 s (80 k-points) on 4 vCPUs (Intel Xeon).", "r²SCAN single point with band energies, 3 runs (11 atoms, 80 k-points): from 8 s (bands at 12 k-points) to 14 s (bands at 70 k-points) on 4 vCPUs (Intel Xeon), summing to 31 s.", "r²SCAN+SOC single point with band energies (11 atoms, 80 k-points, with a search for the band edges over many further k-points): 11 s on 16 vCPUs (Intel Xeon).", "Together these used 11 vCPU-minutes.", "Of these, the runs added for a study of the band edges with spin–orbit coupling (methods run: r²SCAN, r²SCAN+SOC) used 6.4 vCPU-minutes.", "A calculation may also rest on runs that weren't added for it."]}}